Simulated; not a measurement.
{"formula": "La2Au4Zn3Ge", "space_group": "P-4m2", "property": "orbital make-up of the electronic states", "method": {"name": "r²SCAN, with Löwdin's projections of the states", "program": "our DFT code", "known_error": "In our tests on 61 crystals, our DFT code and VASP agreed within 0.05 eV on a centre and 1 point on a share nine times in ten, but another choice of orbitals often changes a share by 10 to 60% of itself, and typically moves a centre by 0.1 eV, or by 0.3 for an early metal's d and 0.7 for a metal's p."}, "notes": ["Our DFT code projects the states on free atoms' orbitals, made orthogonal by Löwdin's method, and our own script averages over energy, so counts and shares are approximate.", "A shell's centre is the mean energy of the middle 80% of its filled states, over all its element's atoms, and its marks are the means around their 10% and 90% points. Its count includes its share of the bonds, so a formally empty shell has one too.", "In our tests against measurement (in arXiv:1505.05245 and arXiv:2007.11150), r²SCAN put the d states of Zn and Cd 1.6 to 3.2 eV too high.", "Energies are from the Fermi level, and states are counted down to −12 eV, or −17 for La 5d, Zn 3d, Ge 4s and Ge 4p. A shell may have gaps between its marks, so its centre is a mean and needn't be a level. Weight in a distant band can pull a mark far out, and the centre too.", "Densities of states are of both spins, and are converged to about 5%, except beside narrow peaks and in dips. Those at the Fermi level are averaged over about 0.1 eV, so beside a steep edge they take in its tail.", "The d shell of La is wide enough to take in part of the neighbours' states, so its weight in the filled states and at the Fermi level can be too high.", "The f shell of La is empty in the free atom, so its count is mixed in from other states, and its weight in the filled states and at the Fermi level depends much on the projection.", "These states are calculated without spin–orbit coupling, which would split Au 5d."], "caution": "Some of these results are doubtful; see the notes after them.", "values": {"filled_shells": {"La 5d": {"electrons_per_atom": 2.3, "centre_eV": -2.53, "lower_mark_eV": -6.7, "upper_mark_eV": -0.2}, "La 4f": {"electrons_per_atom": 0.2, "centre_eV": -1.91, "lower_mark_eV": -5.7, "upper_mark_eV": -0.2}, "Au 5d": {"electrons_per_atom": 9.7, "centre_eV": -5.05, "lower_mark_eV": -6.6, "upper_mark_eV": -3.8}, "Zn 3d": {"electrons_per_atom": 10.0, "centre_eV": -7.53, "lower_mark_eV": -7.8, "upper_mark_eV": -6.4}, "Ge 4s": {"electrons_per_atom": 1.6, "centre_eV": -8.84, "lower_mark_eV": -10.5, "upper_mark_eV": -2.9}, "Ge 4p": {"electrons_per_atom": 3.2, "centre_eV": -3.37, "lower_mark_eV": -6.8, "upper_mark_eV": -0.8}}, "states_at_the_fermi_level_per_eV_per_atom": 0.56, "mean_states_per_eV_per_atom_in_ranges_from_the_fermi_level": {"−1.5 to 0 eV": 0.42, "−0.3 to 0 eV": 0.53, "0 to 0.3 eV": 0.61, "0 to 1.5 eV": 0.52}, "shares_at_the_fermi_level_percent": {"La 5d": 43, "Ge 4p": 6, "Au 5d": 6, "La 4f": 4, "Ge 4s": 1, "the rest": 41}, "states_at_the_fermi_level_per_eV_per_atom_of_its_element": {"La 5d": 1.2, "La 4f": 0.11, "Au 5d": 0.078, "Zn 3d": 0.008, "Ge 4s": 0.048, "Ge 4p": 0.31}}, "structure": {"cell": {"a": 4.498, "c": 10.235}, "sites": [["La", "2g", 0, 0.5, 0.2519], ["Au", "1a", 0, 0, 0], ["Au", "1b", 0.5, 0.5, 0], ["Au", "2g", 0, 0.5, 0.6289], ["Zn", "1c", 0.5, 0.5, 0.5], ["Zn", "2g", 0, 0.5, 0.8748], ["Ge", "1d", 0, 0, 0.5]], "relaxed_in": "r²SCAN", "starting_structure": "a calculated one from the Alexandria database"}, "ground_state": {"method": "r²SCAN", "program": "our DFT code", "energy_above_hull_meV_per_atom": 56, "magnetic_order": "none"}, "notes_on_the_results": {"notes": ["Within 1.5 eV of the Fermi level the density of states, per eV and atom and averaged over about 0.1 eV, is highest (0.65) at +0.25 eV. Within 1.5 eV of the Fermi level it is lowest (0.35) at −1.10 eV.", "The rest of the states lies in shells that aren't named, such as most elements' outer s, or in no orbital, as between the atoms. At the Fermi level it is so large that the named shells are a poor description. Most metals' empty p shells aren't projected on, so their neighbours' counts and shares take in part of that weight."]}, "run_times": {"this_property": ["Our DFT code, r²SCAN single point with density of states (10 atoms, 256 k-points, 1,575-point k-mesh for the density of states): 38 s on 16 vCPUs (AMD EPYC)."]}}